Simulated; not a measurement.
{"formula": "Cs2LiAlH6", "space_group": "P-3m1", "property": "band gap under pressure", "method": {"name": "r²SCAN, from cells of slightly less and more volume with the shape and atoms relaxed, at 0 K", "program": "dft", "known_error": "In our tests of r²SCAN on nine mostly stiff crystals without moments, the gap's dE/d ln V was on average 1.0 eV from the measured one and its dE/dP 7 meV per GPa, though a soft crystal's error per GPa can be many times that."}, "notes": ["The remaining notes are on the crystal's structure and ground state.", "The gap in r²SCAN is typically 20 to 30% too narrow, by our tests."], "values": {"gap_slope_with_pressure_meV_per_GPa": 182, "gap_slope_with_log_volume_eV": -3.52, "least_direct_gap_slope_with_log_volume_eV": -3.43, "hydrostatic_bulk_modulus_GPa": 19.4}, "structure": {"cell": {"a": 6.175, "c": 4.92}, "sites": [["Cs", "2d", "1/3", "2/3", 0.2458], ["Li", "1a", 0, 0, 0], ["Al", "1b", 0, 0, 0.5], ["H", "6i", 0.1311, 0.8689, 0.7175]], "relaxed_in": "r²SCAN", "starting_structure": "a calculated one, made by putting other elements into a structure from the Materials Project or the Crystallography Open Database and relaxing it with the learned potential PET-OMat"}, "ground_state": {"method": "r²SCAN", "program": "dft", "energy_above_hull_meV_per_atom": 0, "band_gap_eV": 3.29, "magnetic_order": "none"}, "notes_on_the_results": {"notes": ["With 2% less and more volume (steps of 0.02 in ln V), and the shape and atoms relaxed, the pressure changes by +0.41 and −0.37 GPa, which is a bulk modulus of 19.4 GPa. Each 1% of volume changes a by 0.35% and c by 0.30%.", "The r²SCAN gap changes by +70 meV when squeezed and by −71 meV when stretched, so dE/d ln V is −3.52 eV and dE/dP is 181.5 meV per GPa.", "The least direct gap changes by +68 meV when squeezed and by −69 meV when stretched, so its dE/d ln V is −3.43 eV and its dE/dP is 177.0 meV per GPa."]}, "run_times": {"this_property": ["r²SCAN relaxation in a fixed cell, 5 runs (10 atoms, 252 k-points): from 6 s (1 step) to 11 s (2 steps) on 16 vCPUs (Intel Xeon), summing to 42 s.", "r²SCAN single point with band energies, 3 runs (10 atoms, 80 k-points, bands at 50 k-points): 8 to 14 s each on 4 vCPUs (Intel Xeon), summing to 30 s.", "Together these used 13 vCPU-minutes."]}}